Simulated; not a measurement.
{"reaction": "SiMe3(NSi2H6) → SiMe3 + NSi2H6", "what": "Loss of NSi2H6 from (disilylamino)trimethylsilane as a radical, in the gas", "ligands": {"Me": "methyl", "NSi2H6": "disilylamido"}, "about": "Each species is calculated as one uncharged molecule in vacuum, in its lowest form found, whatever its form in a real solid, liquid or vapour. Molecules are chosen to fill series, and some have never been made.", "series": ["Loss of NSi2H6 from MMe3(NSi2H6) as a radical, in the gas", "Loss of X from SiMe3X as a radical, in the gas", "Loss of NSi2H6 from Si(NSi2H6)Z3 as a radical, in the gas"], "method": {"program": "The DFT code, in Gaussian basis sets, with all electrons and scalar relativity (X2C).", "structures": "Shapes, conformers and spins were searched with the learned potential OrbMol-v2. The lowest few of each spin were then relaxed in PBE0-D3(BJ), which also gave the harmonic vibrations. That used x2c-TZVPPall on C and H, and the energies' basis on other atoms.", "energies": "Single points on those structures, each with a search for lower electronic states, in x2c-TZVPPall (quadruple zeta from K on) with added diffuse functions, and with no counterpoise correction. Open shells are unrestricted, and so is a singlet where that lowers it. Each species has the spin that is lowest in ωB97M-V, which is the main method. ωB97M(2) is a double hybrid.", "CCSD(T)": "On restricted Hartree–Fock orbitals, in x2c-TZVPPall, plus MP2's change on going to x2c-QZVPPall with added diffuse functions. Hf to Hg instead have cc-pwCVTZ-PP and cc-pwCVQZ-PP, with core potentials. The valence is correlated, with any shells just under it, and the rest is frozen. It isn't extrapolated to a complete basis.", "thermal_terms": "An ideal gas at 1 bar, of rigid rotors with PBE0-D3(BJ)'s unscaled harmonic vibrations. The entropy of modes under about 100 cm⁻¹ is damped by Grimme's formula. Only one conformer counts, so entropies and free energies of floppy molecules are rough. All the methods share these terms, and the spin–orbit shift.", "charges_and_bond_orders": "Intrinsic charges and spin populations come from the DFT code's own form of intrinsic atomic orbitals, and bond orders are Wiberg–Mayer indices in similar orbitals.", "spin_orbit_coupling": "Only degenerate radicals' first-order lowering is counted, from their PBE0 orbitals, or for a free atom from the DFT code's built-in PBE atom."}, "check_against_measurements": "This reaction counts as unchecked, as the check had too few cases like it. On 36 measured main-group bond enthalpies (nearly all to H, halogens or alkyls, and none of them to Ga or In), ωB97M-V is off by a mean of 10 kJ/mol (3.1%), and passes the marks that were set beforehand.", "check_of_the_search": "Of 139 random reactions that were searched again, with 2.5 times the effort and other random starts, 0 of 263 species and 2 of 32 saddles came out over 4 kJ/mol lower. The largest fall in a barrier was 41 kJ/mol (13%). The reaction enthalpies moved by a mean of 0.1 kJ/mol (0.04%). That leaves out 1 whose repeat hadn't ended.", "products_less_reactants": {"enthalpy_at_298_K_kJ_per_mol": {"ωB97M-V": 492.7, "PBE0-D3(BJ)": 464.8, "r²SCAN-D4": 449.6, "ωB97M(2)": 493.8, "CCSD(T)": 489.9}, "agreement": "The 5 values agree on its sign. They span 44 kJ/mol, or 9% of ωB97M-V's.", "its_parts_kJ_per_mol": {"ωB97M-V electronic energy": 504.9, "spin–orbit shift": 0.0, "PBE0-D3(BJ) zero-point energy": -15.5, "heating to 298 K": 3.3}, "PBE0-D3(BJ)_entropy_at_298_K_J_per_mol_K": 199, "ωB97M-V_Gibbs_energy_at_1_bar_kJ_per_mol": {"298 K": 433, "500 K": 394, "700 K": 355}, "D3(BJ)_dispersion's_part_of_PBE0's_value_kJ_per_mol": 21.6}, "the_broken_bond_in_PBE0-D3(BJ)": {"ligand": "NSi2H6", "distances_Å": {"Si–N": 1.755}, "bond_order": 0.81, "relaxed_force_constant_N_per_m": 347, "ligand's_intrinsic_charge_e": -0.4, "ligand's_Bader_charge_e": -0.8, "electronic_energy_to_part_the_unrelaxed_fragments_kJ_per_mol": 488, "their_relaxation_afterwards_kJ_per_mol": {"the rest": -1, "the ligand": -12}}, "ceilings_on_the_rate": {"method": "A rough ceiling, as no path was searched: the equilibrium constant, times the rate at which the two products would rejoin if every collision of hard spheres 5 Å across did so, and at most kT/h. A barrier to rejoining, a change of spin or the need to line up makes the real rate lower, perhaps by powers of ten. It's the forward rate alone, in the high-pressure limit, so a small molecule at a reactor's pressure can be far slower, and a surface far faster. The rates aren't checked against measurements, and an error of 10 kJ/mol changes one 8-fold at 300 °C. The methods share their entropies, whose error can be tenfold too, and isn't in the spread.", "200 °C": {"log10_of_the_rate_per_s": {"ωB97M-V": -34.2, "PBE0-D3(BJ)": -31.2, "r²SCAN-D4": -29.5, "ωB97M(2)": -34.4, "CCSD(T)": -33.9}, "spread_across_methods_in_powers_of_ten": 4.9, "in_ωB97M-V": {"set_by": "the products' parting", "ΔH_kJ_per_mol": 492, "log10_of_the_prefactor_of_exp(−ΔH/RT)_per_s": 20.0}}, "300 °C": {"log10_of_the_rate_per_s": {"ωB97M-V": -24.8, "PBE0-D3(BJ)": -22.3, "r²SCAN-D4": -20.9, "ωB97M(2)": -24.9, "CCSD(T)": -24.6}, "spread_across_methods_in_powers_of_ten": 4.0, "in_ωB97M-V": {"set_by": "the products' parting", "ΔH_kJ_per_mol": 491, "log10_of_the_prefactor_of_exp(−ΔH/RT)_per_s": 19.9}}, "400 °C": {"log10_of_the_rate_per_s": {"ωB97M-V": -18.2, "PBE0-D3(BJ)": -16.1, "r²SCAN-D4": -14.9, "ωB97M(2)": -18.3, "CCSD(T)": -18.0}, "spread_across_methods_in_powers_of_ten": 3.4, "in_ωB97M-V": {"set_by": "the products' parting", "ΔH_kJ_per_mol": 489, "log10_of_the_prefactor_of_exp(−ΔH/RT)_per_s": 19.8}}}, "species": [{"species": "SiMe3(NSi2H6)", "name": "(disilylamino)trimethylsilane", "formula": "C3H15NSi3", "spin": "singlet", "starts_relaxed": {"by the learned potential": 24, "by DFT, until clearly higher": 1}, "in_PBE0-D3(BJ)": {"bonds_to_the_centre": [{"ligand": "Me", "count": 3, "distances_Å": {"Si–C": 1.87}, "bond_order": 0.89, "relaxed_force_constant_N_per_m": 286, "ligand's_intrinsic_charge_e": -0.29}, {"ligand": "NSi2H6", "count": 1, "distances_Å": {"Si–N": 1.755}, "bond_order": 0.81, "relaxed_force_constant_N_per_m": 347, "ligand's_intrinsic_charge_e": -0.4}], "angles_degrees": {"C–Si–C": [110], "C–Si–N": [108, 110]}, "centre's_charge_e": {"intrinsic": 1.29, "Bader": 2.93}, "dipole_moment_D": 1.2, "highest_filled_level_eV": -7.31, "orbital_gap_eV": 6.99, "zero_point_energy_kJ_per_mol": 441.6, "entropy_at_298_K_J_per_mol_K": 463, "strongest_harmonic_infrared_bands_[cm⁻¹,km/mol]": [[858, 257], [944, 674], [980, 551], [2204, 423], [2213, 228]], "atoms_Å": "Si 0.000 0.000 0.000; C 0.348 -0.434 1.785; H -0.409 -1.102 2.202; H 1.325 -0.904 1.912; H 0.344 0.481 2.383; C 1.321 1.161 -0.630; H 1.329 2.089 -0.052; H 1.157 1.425 -1.677; H 2.310 0.704 -0.549; C -1.679 0.809 -0.131; H -2.460 0.144 0.244; H -1.711 1.731 0.455; H -1.922 1.065 -1.164; Si 0.327 -3.024 -0.222; N 0.017 -1.482 -0.941; Si -0.278 -1.451 -2.647; H -0.680 -3.376 0.815; H 0.260 -4.039 -1.309; H 1.672 -3.094 0.407; H 0.878 -1.987 -3.415; H -0.508 -0.042 -3.062; H -1.477 -2.252 -3.013"}}, {"species": "SiMe3", "name": "trimethylsilicon", "formula": "C3H9Si", "spin": "doublet", "⟨S²⟩_in_ωB97M-V": 0.751, "starts_relaxed": {"by the learned potential": 16, "by DFT, until clearly higher": 1}, "in_PBE0-D3(BJ)": {"bonds_to_the_centre": [{"ligand": "Me", "count": 3, "distances_Å": {"Si–C": 1.879}, "bond_order": 0.93, "relaxed_force_constant_N_per_m": 273, "ligand's_intrinsic_charge_e": -0.28}], "angles_degrees": {"C–Si–C": [110]}, "centre's_charge_e": {"intrinsic": 0.85, "Bader": 2.1}, "centre's_intrinsic_spin_population": 0.89, "dipole_moment_D": 0.73, "highest_filled_level_eV": -5.2, "orbital_gap_eV": 3.71, "zero_point_energy_kJ_per_mol": 287.4, "entropy_at_298_K_J_per_mol_K": 337, "strongest_harmonic_infrared_bands_[cm⁻¹,km/mol]": [[725, 30], [860, 192], [1261, 46], [3029, 30], [3112, 22]], "atoms_Å": "Si 0.000 0.000 0.000; C 0.054 0.152 1.872; H -0.564 -0.611 2.349; H 1.072 0.048 2.250; H -0.323 1.133 2.182; C 1.090 1.308 -0.794; H 0.731 2.309 -0.529; H 1.080 1.225 -1.882; H 2.124 1.222 -0.457; C -1.767 0.159 -0.618; H -2.412 -0.603 -0.177; H -2.173 1.140 -0.350; H -1.819 0.059 -1.704"}}, {"species": "NSi2H6", "name": "disilylaminyl radical", "formula": "H6NSi2", "smiles": "[SiH3][N][SiH3]", "spin": "doublet", "⟨S²⟩_in_ωB97M-V": 0.754}], "run_times": ["search over shapes, conformers and spins, with the learned potential OrbMol-v2, 3 runs (9 to 22 atoms): 14 to 57 s each on 4 vCPUs (AMD EPYC).", "PBE0-D3(BJ) relaxations and vibrations, in the DFT code (22 atoms): 136 s on 8 vCPUs (AMD EPYC).", "single points in four functionals, with PBE0's charges and bond orders, in the DFT code (22 atoms): 111 s on 8 vCPUs (AMD EPYC).", "PBE0-D3(BJ) relaxations and vibrations, in the DFT code, 2 runs (9 to 13 atoms): 30 to 34 s each on 4 vCPUs (AMD EPYC).", "single points in four functionals, with PBE0's charges and bond orders, in the DFT code, 2 runs (9 to 13 atoms): 33 to 47 s each on 4 vCPUs (AMD EPYC).", "CCSD(T) in a triple-zeta basis, and MP2 in a quadruple-zeta one, in the DFT code (22 atoms): 193 s on 32 vCPUs (AMD EPYC).", "CCSD(T) in a triple-zeta basis, and MP2 in a quadruple-zeta one, in the DFT code (13 atoms): 43 s on 16 vCPUs (AMD EPYC).", "CCSD(T) in a triple-zeta basis, and MP2 in a quadruple-zeta one, in the DFT code (9 atoms): 49 s on 8 vCPUs (AMD EPYC).", "PBE0-D3(BJ) single points of the two unrelaxed fragments, in the DFT code (9 atoms): 12 s on 4 vCPUs (AMD EPYC)."]}